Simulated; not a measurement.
{"formula": "Ag2MgGaTe4", "space_group": "I-4", "property": "electric field gradients and quadrupole couplings", "method": {"name": "r²SCAN+rVV10", "program": "dft", "known_error": "In our tests on 74 crystals, 83 quadrupole couplings of various elements lay typically 10% from the measured ones, and within 25% four times in five, though small ones can be far off."}, "notes": ["The gradients are for atoms at rest. Vzz is the tensor's principal value of largest size. A coupling is the size of eQVzz/h, for the isotope's tabulated quadrupole moment Q (Stone, IAEA, INDC(NDS)-0833, 2021). A site's number counts its element's sites in the structure's order.", "Spin–orbit coupling is left out, which can move the gradients at and beside Te. In our tests it moved some heavy elements' by next to nothing, and Bi's in Bi₂Se₃ by over half."], "caution": "Some of these results are doubtful; see the notes after them.", "structure": {"cell": {"a": 6.318, "c": 12.472}, "sites": [["Ag", "2a", 0, 0, 0], ["Ag", "2c", 0, 0.5, 0.25], ["Mg", "2b", 0, 0, 0.5], ["Ga", "2d", 0, 0.5, 0.75], ["Te", "8g", 0.2382, 0.2564, 0.8705]], "relaxed_in": "r²SCAN+rVV10", "starting_structure": "a calculated one from the Alexandria database"}, "values": {"sites": {"Ag1": {"Vzz_1e21_V_per_m2": -1.12, "asymmetry": 0.0}, "Ag2": {"Vzz_1e21_V_per_m2": 2.83, "asymmetry": 0.0}, "Mg": {"Vzz_1e21_V_per_m2": -0.21, "asymmetry": 0.0, "isotope": "25Mg", "quadrupole_coupling_size_MHz": 0.995, "highest_NQR_line_MHz": 0.298}, "Ga": {"Vzz_1e21_V_per_m2": -0.02}, "Te": {"Vzz_1e21_V_per_m2": 24.0, "asymmetry": 0.4}}}, "ground_state": {"method": "r²SCAN+rVV10", "program": "dft", "energy_above_hull_meV_per_atom": 78, "magnetic_order": "none"}, "notes_on_the_results": {"notes": ["By Löwdin's projections, Ga's p orbital along the axis of Vzz holds 0.64 electrons, and the two across it 0.63 each on average. These counts move charge from anions to cations, so they compare only between sites with like neighbours, and to about 0.03 electron. In our tests an imbalance of under 0.2 electron followed the gradient poorly.", "At Ag1, Ag2, Mg and Te, a coarser mesh of k-points may change the gradient by up to a quarter, or by 0.04 × 10²¹ V/m² where it is small.", "At Ga the asymmetry comes out as 0.00, with Vzz along c, and 69Ga's coupling and highest NQR line as 0.065 and 0.032 MHz. Only Vzz is given as a value, and it shows only that the gradient is near zero, since in a metal so small a one may be mostly the k-mesh's noise."]}, "run_times": {"this_property": ["r²SCAN+rVV10 single point with electric field gradients, 2 runs (8 atoms): 24 s (800 k-points) and 35 s (1,600 k-points) on 16 vCPUs (AMD EPYC).", "r²SCAN+rVV10 single point (8 atoms, 432 k-points): 23 s on 16 vCPUs (AMD EPYC).", "Together these used 22 vCPU-minutes."]}}